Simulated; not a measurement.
{"formula": "GeTa3(PO4)6", "space_group": "R3", "property": "dielectric response", "method": {"name": "PBEsol+U (U = 2.5 eV on Ta) perturbation theory, at 0 K, in its magnetic order", "program": "dft", "known_error": "In our tests of PBEsol on magnetic insulators, nearly all with a U, the electronic permittivity was typically 17% above the measured one (17 crystals, whose mean errors ran from 5 to 40%), and the static one typically 15% off, mostly too high, and at worst by about 43% (19, many measured at room temperature), but no tested crystal had a moment on a 4d or 5d metal."}, "notes": ["The indices and the reflectance, at normal incidence, hold well below the gap and above the vibrations, and the polarisability is by Clausius and Mossotti's relation. A single permittivity is a mean over directions, and the single index and the reflectance follow from the mean electronic permittivity. The principal indices are listed lowest first, and the birefringence is their spread.", "Tensors have x along a and y in the plane of a and b, and a Born tensor is that of the atom at its site's listed position, with a row for each direction of the field. An element's sites are numbered in the structure's order.", "The listed frequencies are harmonic, at Γ and transverse, with each degenerate set given once. Stability away from Γ wasn't calculated.", "The static permittivity is for a cell that keeps its shape, so it leaves out any part from a piezoelectric strain.", "The values leave out spin–orbit coupling.", "The remaining notes are on the crystal's structure and ground state.", "The magnetic orders were compared without spin–orbit coupling, which is strong on Ta, and can change which is lowest.", "r²SCAN can choose the wrong magnetic order, or give one to a crystal that really has none."], "caution": "Some of these results are doubtful; see the notes after them.", "values": {"static_permittivity": 10.2, "electronic_permittivity": 3.47, "ionic_permittivity": 6.74, "refractive_index": 1.86, "principal_refractive_indices": [1.841, 1.841, 1.903], "birefringence": 0.062, "reflectance_below_the_gap": 0.091, "electronic_polarisability_Å3_per_formula_unit": 50.6, "static_permittivity_tensor": [[10.7, 0, 0], [0, 10.7, 0], [0, 0, 9.16]], "electronic_permittivity_tensor": [[3.39, 0, 0], [0, 3.39, 0], [0, 0, 3.62]], "born_charges_e": [{"site": "Ge", "mean": 4.75, "tensor": [[4.77, 0.45, 0], [-0.45, 4.77, 0], [0, 0, 4.71]]}, {"site": "Ta1", "mean": 6.82, "tensor": [[7.0, 0.44, 0], [-0.44, 7.0, 0], [0, 0, 6.45]]}, {"site": "Ta2", "mean": 7.02, "tensor": [[6.89, -0.35, 0], [0.35, 6.89, 0], [0, 0, 7.29]]}, {"site": "Ta3", "mean": 5.44, "tensor": [[5.72, 0.33, 0], [-0.33, 5.72, 0], [0, 0, 4.86]]}, {"site": "P1", "mean": 4.56, "tensor": [[4.68, -0.54, 0.15], [0.02, 4.81, 0.62], [1.66, 0.76, 4.2]]}, {"site": "P2", "mean": 4.24, "tensor": [[4.57, -0.59, 0.06], [-0.11, 4.41, 0.31], [1.26, 0.4, 3.76]]}, {"site": "O1", "mean": -2.28, "tensor": [[-1.46, 0.89, 0.48], [1.31, -3.73, -1.17], [0.86, -1.53, -1.65]]}, {"site": "O2", "mean": -2.09, "tensor": [[-1.54, 0.99, 0.95], [0.7, -2.48, -1.51], [0.36, -1.02, -2.24]]}, {"site": "O3", "mean": -2.27, "tensor": [[-2.29, 1.44, -0.89], [1.27, -2.91, 0.91], [-1.13, 1.72, -1.6]]}, {"site": "O4", "mean": -1.88, "tensor": [[-1.37, 0.43, -0.47], [0.29, -2.08, 0.86], [-0.46, 0.79, -2.2]]}, {"site": "O5", "mean": -2.44, "tensor": [[-4.06, 0.58, -1.49], [0.47, -1.14, 0.12], [-2.08, 0.2, -2.11]]}, {"site": "O6", "mean": -1.81, "tensor": [[-1.51, -0.54, -0.64], [-0.49, -1.82, -0.97], [-0.53, -0.88, -2.1]]}, {"site": "O7", "mean": -2.18, "tensor": [[-2.98, -0.07, -1.98], [-0.14, -1.06, -0.1], [-1.31, 0.18, -2.49]]}, {"site": "O8", "mean": -1.87, "tensor": [[-1.48, -0.69, -0.25], [-0.84, -2.8, -0.57], [-0.57, -0.87, -1.33]]}], "infrared_active_frequencies_cm-1": [48, 84, 90, 101, 121, 128, 135, 136, 148, 158, 164, 175, 194, 196, 209, 214, 220, 234, 235, 257, 263, 263, 282, 297, 303, 308, 319, 337, 355, 363, 365, 394, 400, 403, 421, 424, 428, 438, 522, 536, 539, 549, 552, 559, 563, 566, 610, 613, 636, 641, 933, 949, 959, 970, 993, 996, 1038, 1059, 1059, 1070, 1071, 1081, 1105, 1166, 1209, 1227], "permittivity_that_each_adds": [0.25, 0.01, 0.43, 0.0, 0.03, 0.0, 0.04, 0.04, 0.16, 0.03, 0.2, 0.02, 0.2, 0.04, 0.01, 0.43, 0.25, 0.13, 0.21, 0.4, 0.06, 0.45, 0.3, 0.01, 0.03, 0.13, 0.82, 0.4, 0.06, 0.0, 0.23, 0.01, 0.01, 0.02, 0.0, 0.0, 0.0, 0.01, 0.01, 0.0, 0.0, 0.0, 0.02, 0.0, 0.0, 0.0, 0.0, 0.06, 0.01, 0.0, 0.41, 0.0, 0.08, 0.08, 0.05, 0.33, 0.02, 0.01, 0.03, 0.07, 0.0, 0.14, 0.0, 0.0, 0.0, 0.0], "other_optical_frequencies_cm-1": [], "highest_polar_longitudinal_frequency_cm-1": 1230}, "structure": {"cell": {"a": 8.588, "c": 21.866}, "sites": [["Ge", "3a", 0, 0, -0.0011], ["Ta", "3a", 0, 0, 0.2154], ["Ta", "3a", 0, 0, 0.4975], ["Ta", "3a", 0, 0, 0.712], ["P", "9b", 0.0097, 0.7293, 0.1015], ["P", "9b", 0.0154, 0.2994, 0.6067], ["O", "9b", -0.0057, 0.1881, 0.2636], ["O", "9b", 0.0286, 0.2033, 0.5491], ["O", "9b", 0.049, 0.8307, 0.76], ["O", "9b", 0.0605, 0.8574, 0.0473], ["O", "9b", 0.1646, 0.6918, 0.1106], ["O", "9b", 0.1595, 0.4557, 0.328], ["O", "9b", 0.1561, 0.6746, 0.8274], ["O", "9b", 0.1942, 0.4711, 0.6146]], "relaxed_in": "r²SCAN", "starting_structure": "a guess, made by putting other elements into another crystal's structure, and relaxing or resizing it with learned potentials"}, "ground_state": {"method": "r²SCAN", "program": "dft", "energy_above_hull_meV_per_atom": 7, "magnetic_order": "ferromagnetic"}, "notes_on_the_results": {"notes": ["In r²SCAN the gap is under 0.3 eV, so the crystal was relaxed again in PBEsol+U, with a U of 2.5 eV on Ta. These results are for that crystal, and the structure that is given is the one from which it began. The new cell is 0.9% larger, and its gap on the k-mesh is 0.79 eV.", "The least direct gap is only 0.80 eV in PBEsol+U, whose gaps are usually too narrow, so the electronic permittivity and the figures that grow with it may be too large. In our tests r²SCAN's ε∞ was 7% above measurement in GaAs, but 29% in Cu₂O, whose band edge has d states.", "Of the 6.74 that the ions add to the mean permittivity, 0.82 comes from the vibration at 319 cm⁻¹ (kinetic energy 81% O). The lowest vibration that adds 0.1 or more is at 48 cm⁻¹ (86% O), and adds 0.25. The polar vibrations' mean frequency, weighted by what each adds and taken over inverse squares, is 164 cm⁻¹.", "The lowest optical vibration's kinetic energy is 86% O, and the highest one's 66% O and 34% P.", "With so narrow a gap the electronic permittivity can be far off.", "The remaining notes are on the crystal's structure and ground state.", "Without a U, the gap in r²SCAN of a compound with moments on an open d shell can be several times too narrow."]}, "run_times": {"this_property": ["PBEsol+U single point, 2 runs (34 atoms, 3×3×3 k-mesh, spin-polarised): 32 to 41 s each on 4 vCPUs (Intel Xeon).", "PBEsol+U single point, 2 runs (34 atoms, spin-polarised): 31 s (98 k-points) and 50 s (128 k-points) on 16 vCPUs (Intel Xeon).", "PBEsol+U search for the lowest filling of the orbitals (34 atoms, 9 k-points, spin-polarised, light settings): 3.8 min on 4 vCPUs (Intel Xeon).", "PBEsol+U relaxation (34 atoms, 50 k-points, spin-polarised, 9 steps): 39 s on 16 vCPUs (Intel Xeon).", "PBEsol+U single point with band energies, 2 runs (34 atoms, 98 k-points, spin-polarised): 71 s (bands at 37 k-points) and 1.9 min (bands at 71 k-points) on 16 vCPUs (Intel Xeon).", "PBEsol+U DFPT Γ-point phonons, permittivity and Born charges with their ground state (34 atoms, 98 k-points, further k-points of its own for the field's response, spin-polarised): 24 min on 16 vCPUs (Intel Xeon).", "Together these used 8.1 vCPU-hours."]}}